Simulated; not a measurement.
{"formula": "ErCl3", "space_group": "C2/m", "property": "relaxed structure and ground state", "method": {"name": "HSEsol", "program": "our DFT code", "in_general": "The crystal is relaxed with density functional theory in our DFT code, a plane-wave PAW code, using HSEsol, a hybrid of PBEsol with a quarter of exact exchange at short range, with spin. DFT starts from a learned potential's guess (PET-MAD or PET-OMat) where that lies near the starting structure, and from the starting structure too where the guess goes far. A few collinear magnetic orders are tried wherever a moment survives, and the relaxation keeps the starting symmetry unless such an order lowers it. All this is at 0 K, for perfectly ordered crystals, without zero-point energy, spin–orbit coupling, a Hubbard U or long-range dispersion forces. Here r²SCAN relaxes each crystal first and searches its magnetic orders. HSEsol then relaxes it again on a coarser k-mesh, and its energy is corrected to the usual mesh by the change that r²SCAN shows between the two. In HSE06, where we tested it, that leaves an error of about 2 meV per atom in an insulator, and up to 20 in a metal. Where both functionals give a crystal no moments and a gap of over 0.15 eV, and r²SCAN shows that the coarser mesh displaces its structure, that is corrected in the same way.", "caveats": ["Holding 4f in the core can leave false steps in formation energy against La and Lu, which keep it in the valence. We haven't measured them in HSEsol. A frozen 4f shell overstates the lanthanides' contraction. In our r²SCAN tests against measured cells, insulators' volumes were typically 2% too large with Pr or Nd and 1 to 2% too small with Dy to Tm, against 0.5% too large with Y, La or Lu.", "HSEsol keeps HSE06's screening length, which HSE06's authors chose partly by its agreement with 13 solids' measured band gaps, and this crystal may have been among them.", "Our PAW files hold the 4f electrons of Er in the core, as those of a trivalent ion, so its 4f moments and levels are left out unless a method treats that shell by name."]}, "notes": ["Er is calculated as trivalent, with its 4f electrons held in the core, so their moment and levels are left out. Its PAW file is pslibrary's, regenerated by Quantum ESPRESSO 7.5's atomic code with an added f projector that was set by agreement with VASP.", "Holding 4f in the core can leave false steps in formation energy against La and Lu, which keep it in the valence. We haven't measured them in HSEsol. A frozen 4f shell overstates the lanthanides' contraction. In our r²SCAN tests against measured cells, insulators' volumes were typically 2% too large with Pr or Nd and 1 to 2% too small with Dy to Tm, against 0.5% too large with Y, La or Lu."], "values": {"volume_Å3_per_atom": 32.1, "density_g_per_cm3": 3.54, "band_gap_eV": 6.45, "least_direct_gap_eV": 6.52, "magnetic_order_without_4f_moments": "none"}, "structure": {"cell": {"a": 6.792, "b": 11.742, "c": 6.795, "beta": 108.6}, "sites": [["Er", "4g", 0, 0.1666, 0], ["Cl", "4i", 0.2004, 0, 0.2284], ["Cl", "8j", 0.2419, 0.1854, 0.7728]], "relaxed_in": "HSEsol", "starting_structure": "a measured one from the Crystallography Open Database", "before_relaxation": {"space_group": "C2/m", "cell": {"a": 6.804, "b": 11.746, "c": 6.319, "beta": 110.85}, "sites": [["Er", "4g", 0, 0.1662, 0], ["Cl", "4i", 0.2199, 0, 0.2475], ["Cl", "8j", 0.2411, 0.1776, 0.7537]]}}, "measured": ["Measured at an unlisted temperature: a = 6.804 Å, b = 11.746 Å, c = 6.319 Å and β = 110.85° (European Physical Journal B, 2000; COD 6000034). The relaxed volume is 8.8% larger. In the measured cell, the relaxed fractional coordinates put every atom within 0.15 Å of its measured place."], "notes_on_the_results": {"notes": ["Relaxed ErCl₃: space group C2/m, 8 atoms in the primitive cell, 32.10 Å³ per atom, 3.54 g/cm³", "Neighbours: Er has 6 Cl at 2.60 Å [ErCl₆ octahedron, angles 82 to 96°]. Cl1 has 2 Er at 2.60 Å (98° apart). Cl2 has 2 Er at 2.60 Å (98° apart). The shortest Er–Er distance is 3.91 Å.", "The strongest bonds, judged by their lengths, form layers, and the shortest contact between those is Cl–Cl at 4.04 Å.", "DFT ends in this structure both from the starting structure and from a learned potential's guess. Those two relaxations were in r²SCAN, from whose result HSEsol went on.", "Formation energy: −2.519 eV per atom, from hcp Er (space group P6_3/mmc) and Cl₂ molecules.", "Magnetism: no moments. Er's 4f moment is left out, since its 4f electrons are held in the core.", "r²SCAN had relaxed the crystal to 31.13 Å³ per atom.", "Band gap (HSEsol): 6.45 eV, indirect, from a point near k = (0.07, 0.41, −0.02) to the zone-boundary point k = (0, 1, 0). The least direct gap is 6.52 eV, at the zone-boundary point k = (0, 1, 0). On this structure r²SCAN's gap is 5.70 eV, and its least direct gap is 5.75 eV. Here k is in the reciprocal axes of the conventional cell."]}, "run_times": {"this_calculation": ["Our DFT code, r²SCAN single point, 4 runs (8 atoms): from 3 s (18 k-points) to 7 s (180 k-points) on 4 vCPUs (AMD EPYC), summing to 23 s.", "Our DFT code, r²SCAN relaxation, 4 runs (8 atoms): from 5 s (36 k-points, 2 steps) to 9 s (32 k-points, 7 steps) on 4 vCPUs (AMD EPYC), summing to 25 s.", "Our DFT code, r²SCAN relaxation (8 atoms, 180 k-points, 2 steps): 8 s on 16 vCPUs (Intel Xeon).", "Our DFT code, HSEsol relaxation (8 atoms, 18 k-points, 9 steps): 2.1 min on 16 vCPUs (AMD EPYC).", "Our DFT code, r²SCAN single point with band energies, 3 runs (8 atoms, 32 k-points): from 5 s (bands at 15 k-points) to 7 s (bands at 69 k-points) on 4 vCPUs (AMD EPYC), summing to 17 s.", "Our DFT code, HSEsol single point with band energies (8 atoms, 3×3×3 k-mesh, bands at 5 k-points): 54 s on 16 vCPUs (Intel Xeon).", "Together these used 54 vCPU-minutes."]}}